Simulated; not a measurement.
{"formula": "Se", "space_group": "C222_1", "property": "electronic permittivity and Born charges", "method": {"name": "HSE06 perturbation theory, with the ions held, on the structure from r²SCAN+rVV10", "program": "dft", "known_error": "In our tests of HSE06 on 19 crystals without moments, the electronic permittivity was typically 2% from the measured one, and at worst 35% too low."}, "notes": ["The indices and the reflectance, at normal incidence, hold well below the gap and above the vibrations, and the polarisability is by Clausius and Mossotti's relation. A single permittivity is a mean over directions, and the single index and the reflectance follow from the mean electronic permittivity. The principal indices are listed lowest first, and the birefringence is their spread.", "Tensors have x along a and y in the plane of a and b, and a Born tensor is that of the atom at its site's listed position, with a row for each direction of the field.", "The structure's stability wasn't tested in HSE06.", "The remaining notes are on the crystal's structure and ground state.", "The gap in r²SCAN+rVV10 is typically 20 to 30% too narrow, by our tests."], "caution": "Some of these results are doubtful; see the notes after them.", "structure": {"cell": {"a": 5.476, "b": 8.502, "c": 5.019}, "sites": [["Se", "8c", 0.1933, 0.1049, 0.1689]], "relaxed_in": "r²SCAN+rVV10", "starting_structure": "a calculated one from the Alexandria database"}, "values": {"electronic_permittivity": 7.07, "refractive_index": 2.66, "principal_refractive_indices": [2.421, 2.58, 2.948], "birefringence": 0.526, "reflectance_below_the_gap": 0.206, "electronic_polarisability_Å3_per_formula_unit": 4.67, "electronic_permittivity_tensor": [[6.65, 0, 0], [0, 5.86, 0], [0, 0, 8.69]], "born_charges_e": [{"site": "Se", "mean": 0.0, "tensor": [[0, -0.09, 0.1], [-0.48, 0, 0.56], [-0.13, 0.17, 0]]}]}, "measured": ["Measured on Se (α-monoclinic, P21/c): electronic permittivity 6.1.", "Measured on Se (amorphous): electronic permittivity 6.6 (298 K).", "Measured on Se (amorphous): refractive index 2.421 (at 10600 nm).", "Measured on Se (amorphous, glassy): refractive index 2.77 (at 640 nm).", "Measured on Se (amorphous): refractive index 2.45 (at about 1-5 um).", "Measured on Se (trigonal, P3121): size of the birefringence 1.04."], "ground_state": {"method": "r²SCAN+rVV10", "program": "dft", "energy_above_hull_meV_per_atom": 39, "magnetic_order": "none"}, "notes_on_the_results": {"notes": ["The field's first k-mesh was too coarse, so HSE06's response is from a finer one.", "Where the gap without exact exchange is narrow or closed, as it is here, HSE06's electronic permittivity can be far off.", "The remaining notes are on the crystal's structure and ground state.", "The crystal's relaxation began in space group P1 with 4 atoms in the primitive cell, and ended within 0.03 Å of the higher symmetry of space group C222_1.", "Another structure of this formula, a measured one (COD 9008579) in space group P3_221, lies 39 meV per atom below the crystal."]}, "run_times": {"this_property": ["HSE06 single point (4 atoms, 48 k-points): 8 s on 16 vCPUs (AMD EPYC).", "HSE06 DFPT permittivity and Born charges with their ground state (4 atoms, 48 k-points): 3.6 min on 16 vCPUs (Intel Xeon).", "HSE06 DFPT permittivity and Born charges with their ground state (4 atoms, 160 k-points, 640-point k-mesh for the field's response in a reduced basis, 1,400-point k-mesh for the sum of the electric susceptibility, 3×3×3 k-mesh for the exact exchange in that response): 37 min on 32 vCPUs (Intel Xeon).", "r²SCAN DFPT permittivity and Born charges with their ground state (4 atoms, 48 k-points): 1.8 min on 4 vCPUs (Intel Xeon).", "r²SCAN DFPT permittivity and Born charges with their ground state (4 atoms, 144 k-points, 288-point k-mesh for the field's response in a reduced basis, 1,200-point k-mesh for the sum of the electric susceptibility): 80 s on 16 vCPUs (Intel Xeon).", "Together these used 21 vCPU-hours."]}}